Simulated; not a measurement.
{"formula": "OsO2F3", "space_group": "P2_1/c", "property": "orbital make-up of the electronic states", "method": {"name": "r²SCAN+rVV10, with Löwdin's projections of the states", "program": "our DFT code", "known_error": "In our tests on 61 crystals, our DFT code and VASP agreed within 0.05 eV on a centre and 1 point on a share nine times in ten, but another choice of orbitals often changes a share by 10 to 60% of itself, and typically moves a centre by 0.1 eV, or by 0.3 for an early metal's d and 0.7 for a metal's p."}, "notes": ["Our DFT code projects the states on free atoms' orbitals, made orthogonal by Löwdin's method, and our own script averages over energy, so counts and shares are approximate.", "A shell's centre is the mean energy of the middle 80% of its filled states, over all its element's atoms, and its marks are the means around their 10% and 90% points. Its count includes its share of the bonds, so a formally empty shell has one too.", "What a shell has below the lowest energy that is counted, as in the 2s bands of N, O and F, is left out, so its count can be short.", "Energies are from the valence-band top, and states are counted down to −12 eV. A shell may have gaps between its marks, so its centre is a mean and needn't be a level. Weight in a distant band can pull a mark far out, and the centre too.", "The shares of the highest filled and the lowest empty state are means over any states that are degenerate with them. Those within 0.3 eV can differ, since a flatter band nearby can outweigh that state.", "The rest of the states lies in shells that aren't named, such as most elements' outer s, or in no orbital, as between the atoms. Most metals' empty p shells aren't projected on, so their neighbours' counts and shares take in part of that weight.", "These states are calculated without spin–orbit coupling, which would split Os 5d."], "caution": "The crystal's structure or ground state is in some doubt; see the notes after the results.", "values": {"filled_shells": {"Os 5d": {"electrons_per_atom": 4.7, "centre_eV": -6.55, "lower_mark_eV": -8.0, "upper_mark_eV": -1.2}, "O 2p": {"electrons_per_atom": 4.4, "centre_eV": -4.42, "lower_mark_eV": -7.5, "upper_mark_eV": -2.5}, "F 2p": {"electrons_per_atom": 5.5, "centre_eV": -4.56, "lower_mark_eV": -7.4, "upper_mark_eV": -3.1}}, "shares_within_0.3_eV_of_the_valence_band_top_percent": {"Os 5d": 61, "F 2p": 36, "O 2p": 2, "the rest": 2}, "shares_within_0.3_eV_of_the_conduction_band_bottom_percent": {"Os 5d": 47, "O 2p": 39, "F 2p": 11, "the rest": 3}, "shares_of_the_highest_filled_state_percent": {"Os 5d": 61, "F 2p": 37, "O 2p": 1, "the rest": 1}, "shares_of_the_lowest_empty_state_percent": {"Os 5d": 48, "O 2p": 38, "F 2p": 10, "the rest": 3}}, "structure": {"cell": {"a": 5.327, "b": 9.781, "c": 12.087, "beta": 99.85}, "sites": [["Os", "4e", 0.0305, 0.2447, 0.4956], ["Os", "4e", 0.3527, 0.5089, 0.2246], ["O", "4e", 0.2751, 0.1632, 0.4595], ["O", "4e", 0.4017, 0.0743, 0.848], ["O", "4e", 0.491, 0.6618, 0.2541], ["O", "4e", 0.4467, 0.5687, 0.8493], ["F", "4e", 0.0193, 0.565, 0.2325], ["F", "4e", 0.0925, 0.6634, 0.638], ["F", "4e", 0.1107, 0.1587, 0.6504], ["F", "4e", 0.1885, 0.0942, 0.0528], ["F", "4e", 0.1982, 0.5851, 0.0576], ["F", "4e", 0.2597, 0.7023, 0.449]], "relaxed_in": "r²SCAN+rVV10", "starting_structure": "a calculated one from the Materials Project"}, "ground_state": {"method": "r²SCAN+rVV10", "program": "our DFT code", "energy_above_hull_meV_per_atom": 22, "magnetic_order": "none"}, "notes_on_the_results": {"notes": ["The remaining notes are on the crystal's structure and ground state.", "In our tests on crystals of molecules, so narrow a gap in r²SCAN+rVV10 was typically 25 to 40% narrower than HSE06's."]}, "run_times": {"this_property": ["Our DFT code, r²SCAN+rVV10 single point with density of states (48 atoms, 54 k-points, 330-point k-mesh for the density of states): 96 s on 16 vCPUs (AMD EPYC)."]}}